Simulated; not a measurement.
{"formula": "CdGeAs2", "space_group": "I-42d", "property": "point defect", "of": {"defect": "Li on Cd's site"}, "method": {"name": "r²SCAN+rVV10 supercell at one k-point, searched from several starting structures in PBEsol, corrected for its size, and set against HSE06's band edges", "program": "VASP 6.6.1, with our DFT code for the band edges and the permittivity, and pydefect 0.10.1 for the correction", "known_error": "Twenty-four acceptors' levels were 0.26 eV from measured ones on average, and mostly too deep; formation energies were 0.5 eV off for Schottky and Frenkel pairs, nearly all in halides, and a like calculation of neutral oxygen vacancies was 0.8 eV off."}, "notes": ["Only the nearest neighbours are listed, so longer bonds may be left out."], "caution": "Some of these results are doubtful; see the notes after them.", "values": {"host_band_gap_eV": 0.52, "stable_charges": [0, -1], "transition_levels": [{"charges": "0/-1", "above_valence_band_eV": 0.01, "below_conduction_band_eV": 0.51, "kind": "shallow acceptor"}], "formation_energy_with_fermi_level_at_valence_band_top_eV": {"0": 0.76, "-1": 0.77}, "formation_energy_with_fermi_level_in_mid_gap_eV": 0.51, "growth_for_these_energies": {"favours_the_defect": "most", "chemical_potentials_from_elements_at_0_K_eV": {"Li": -1.3, "Cd": -0.35}, "in_equilibrium_with": ["solid GeAs₂ from the Materials Project", "solid GeAs from the Materials Project", "solid LiCdAs from the Materials Project"]}}, "structure": {"cell": {"a": 5.957, "c": 11.236}, "sites": [["Cd", "4a", 0, 0, 0], ["Ge", "4b", 0, 0, 0.5], ["As", "8d", 0.2784, 0.25, 0.125]], "relaxed_in": "r²SCAN+rVV10", "starting_structure": "a calculated one from the Materials Project"}, "ground_state": {"method": "r²SCAN+rVV10", "program": "our DFT code", "energy_above_hull_meV_per_atom": 0, "magnetic_order": "none"}, "notes_on_the_results": {"notes": ["Charges from +1 to −1 were calculated, in a supercell of 48 atoms whose images lie 11.0 Å apart. There, at one mean-value k-point, away from Γ, VASP relaxed six defect structures with PBEsol, and then, with r²SCAN+rVV10, the best at each charge that the defect held. A relaxation stops, often at its first step in the second functional, once it is predicted to gain under 4 meV more in the first or 8 meV in the second, and that gain is counted. One that runs out of steps may have up to 50 meV left. The size correction (after Kumagai and Oba) uses a static permittivity of 15.2 to 15.7 by axis, from our DFT code's perturbation theory with r²SCAN. That functional gives this crystal a direct gap of only 0.18 eV, so the permittivity is a rough one, from a coarse k-mesh that avoids the points of high symmetry.", "Aligned by the mean electrostatic potential, HSE06's valence-band top lies 0.15 eV below r²SCAN+rVV10's, and its conduction-band bottom 0.21 eV above r²SCAN+rVV10's, whose gap is 0.16 eV with the supercell's settings. Unless it is said below, a deep level stays put while those edges move, so its depth changes by that edge's shift.", "The level (0/−1) is shallow: no deeper state of its hole was found by a search that began in PBEsol, and a hydrogen-like model with a calculated band mass of 0.23 free-electron masses binds it by roughly 0.013 eV.", "At a charge of −1, it has 4 As at 2.50 Å, where Cd had 4 As at 2.63 Å.", "The remaining notes are on the crystal's structure and ground state.", "In r²SCAN+rVV10, a gap as narrow as this crystal's is often half the real one, or less."]}, "run_times": {"this_property": ["Our DFT code, r²SCAN single point, 2 runs (8 atoms): 5 s (75 k-points) and 8 s (200 k-points) on 4 vCPUs (AMD EPYC).", "Our DFT code, r²SCAN single point with band energies, 4 runs (8 atoms): from 6 s (147 k-points, bands at 3 k-points) to 13 s (5×5×5 k-mesh, bands at 4 k-points) on 4 vCPUs (AMD EPYC), summing to 39 s.", "Our DFT code, HSE06 single point (8 atoms, 75 k-points): 23 s on 16 vCPUs (AMD EPYC).", "Our DFT code, HSE06 single point with band energies (8 atoms, 75 k-points, bands at 3 k-points): 57 s on 16 vCPUs (AMD EPYC).", "Our DFT code, r²SCAN DFPT permittivity and Born charges with their ground state (8 atoms, 75 k-points): 13 min on 4 vCPUs (AMD EPYC).", "Our DFT code, r²SCAN DFPT Γ-point phonons with their ground state (8 atoms, 75 k-points): 9.9 min on 16 vCPUs (AMD EPYC).", "pydefect, finite-size charge corrections, 5 runs: 2 s each on 4 vCPUs (AMD EPYC), summing to 10 s.", "Its runs, timed or not, include those on the perfect crystal, and any on an element, but not those behind its hull of competing phases."]}}